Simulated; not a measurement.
{"formula": "VW4Se10", "space_group": "R3m", "property": "magnetic ground state among collinear orders", "method": {"name": "r²SCAN+rVV10", "program": "dft", "known_error": "On metals of V to Ni other than oxides and halides in our tests, it told rightly whether a magnet has a net moment or is an antiferromagnet in 82 of 96, made strong magnets' net moments 14% too large on average, and gave moments to 13 of 22 that have no magnetic order. Its competing phases and elements may have used any of our builds. Put on one zero, their energies agreed within 0.13 meV per atom in nine of ten, but about one magnetic run in fifty ended in another state."}, "notes": ["The moments are spins alone, and a site's is that within a sphere whose radius is about 0.4 of its atom's shortest bond.", "A label such as Se3 counts that element's sites, in the structure's order.", "Moments that are too large can reverse the polarisation's sign, as they do in iron.", "In our tests, without rVV10, r²SCAN made most magnetic metals' net moments too large, a few by over half. A weak moment can be several times too large, and even a large one may not be real."], "caution": "Some of these results are doubtful; see the notes after them.", "values": {"magnetic_order": "ferromagnetic", "kind_of_order_is_decided_in_this_method": false, "net_moment_μB_per_formula_unit": 0.99, "magnetisation_T": 0.037, "site_moments_μB": {"V": 1.02, "Se3": -0.09, "Se4": -0.09}, "spin_polarisation_at_fermi_level_percent": -48, "with_spin_orbit": {"sizes_of_spin_moments_μB": {"V": 1.01}, "net_spin_moment_μB_per_formula_unit": 0.98}, "without_it_on_the_same_k_points": {"sizes_of_spin_moments_μB": {"V": 1.01}, "net_spin_moment_μB_per_formula_unit": 0.98}, "list_of_orders": [{"order": "spins opposed in none of the V–V pairs at 3.31 Å, none at 5.73 Å and all at 32.76 Å", "energy_meV_per_magnetic_atom": 0.0}, {"order": "parallel spins", "energy_meV_per_magnetic_atom": 0}, {"order": "spins opposed in 1/3 of the V–V pairs at 3.31 Å, 2/3 at 5.73 Å and 1/6 at 32.76 Å (0.4 to 1.1 μB on V)", "energy_meV_per_magnetic_atom": 40}, {"order": "spins opposed in 2/3 of the V–V pairs at 3.31 Å, 2/3 at 5.73 Å and 1/3 at 32.76 Å (0.5 μB on V)", "energy_meV_per_magnetic_atom": 103}]}, "structure": {"cell": {"a": 3.308, "c": 98.1}, "sites": [["V", "3a", 0, 0, 0], ["W", "3a", 0, 0, 0.2], ["W", "3a", 0, 0, 0.3994], ["W", "3a", 0, 0, 0.6002], ["W", "3a", 0, 0, 0.7997], ["Se", "3a", 0, 0, 0.1161], ["Se", "3a", 0, 0, 0.1499], ["Se", "3a", 0, 0, 0.3171], ["Se", "3a", 0, 0, 0.3495], ["Se", "3a", 0, 0, 0.5163], ["Se", "3a", 0, 0, 0.5502], ["Se", "3a", 0, 0, 0.7157], ["Se", "3a", 0, 0, 0.7496], ["Se", "3a", 0, 0, 0.9166], ["Se", "3a", 0, 0, 0.9505]], "relaxed_in": "r²SCAN+rVV10", "starting_structure": "a calculated one, made by putting other elements into a structure from the Materials Project or the Crystallography Open Database and relaxing it with the learned potential PET-OMat"}, "ground_state": {"method": "r²SCAN+rVV10", "program": "dft", "energy_above_hull_meV_per_atom": 3}, "notes_on_the_results": {"notes": ["The values with spin–orbit coupling rest on a further run, with no atom moved and the spins started along c. All the others leave it out. A first run with the coupling lost most or all of the spin moments, or their order, so the values with it are from a repeat, which used direct minimisation and ended lower in energy.", "By their coarse meshes of k-points, the list's energies can be several meV off.", "The polarisation is averaged over about 0.1 eV, and is negative since it favours the minority spin.", "The crystal's relaxation moved far from the starting structure.", "The magnetic order is undecided, since the lowest states are too close to rank with confidence. One of them has opposed spins and no net moment, and the values are for another.", "This is the lowest state found from ten collinear starts. The list's distances and energies, per V, are from rougher runs with fewer k-points, on the structure relaxed from parallel spins. With the two compared states relaxed and with the full k-points, the best other state lies within 0.1 meV per V of it. The list leaves out further states, from +103 up.", "The V ions lie on a symmetry axis and, by a rough count from the net moment, may have their d level partly filled, and no run started from a Jahn–Teller distortion that alternates from ion to ion. So r²SCAN+rVV10 could have missed a gap that needs such a distortion, or an order of the orbitals or charges.", "It isn't a half-metal: the majority spin has a gap of 0.07 eV, but the bands that touch have opposite spins.", "The ground state's bands, in r²SCAN+rVV10, touch or overlap only slightly, and that functional can close a real gap."]}}